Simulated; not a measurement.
{"formula": "LaAcBiN", "space_group": "P4/nmm", "property": "relaxed structure and formation energy", "method": {"name": "r²SCAN+rVV10", "program": "dft", "known_error": "On compounds with a large volume per atom in our tests, it missed measured formation enthalpies by 0.06 eV per atom and volumes by 1.7% on average."}, "notes": ["A learned potential took the relaxation's first steps, and DFT finished it. No distortion of lower symmetry was looked for, except any that an order of spins or orbitals brings, so the crystal may be unstable against one.", "The hull is built from a list of measured and predicted phases of these elements, in the same method. Most of those were relaxed by a learned potential and then loosely by DFT, which in a few left the potential's cell as it was.", "Without spin–orbit coupling, which lowers free atoms of Tl, Pb, Bi and Po, the cohesive energy is too high.", "The formation energy is relative to double hcp La, fcc Ac, rhombohedral Bi and N₂ molecules.", "Our list of phases has no other structure of this formula, so none was compared.", "Actinium has no stable isotope, so this crystal is radioactive.", "Without spin–orbit coupling, the gap in r²SCAN+rVV10 of a compound of Pb, Bi or Po can be far wider than the real one, as it is in PbTe and Bi₂Te₃.", "With spin–orbit coupling a gap in r²SCAN+rVV10 is usually too narrow, so it needn't be nearer the real one than the gap without."], "caution": "Some of these results are doubtful; see the notes after them.", "values": {"formation_energy_eV_per_atom": -1.475, "energy_above_hull_meV_per_atom": 0, "cohesive_energy_eV_per_atom": 5.33, "band_gap_eV": 0.1, "gap_is_direct": true, "least_direct_gap_eV": 0.1, "density_g_per_cm3": 8.43, "volume_Å3_per_atom": 29.01, "magnetic_order": "none", "formation_energy_with_spin_orbit_eV_per_atom": -1.471, "band_gap_with_spin_orbit_eV": 0.0, "states_at_fermi_level_with_spin_orbit_per_eV_per_atom": null, "dimensions_of_bonding": 3, "is_polar": false, "nearest_neighbours_Å": {"Ac–N": 2.4, "La–N": 2.56, "Ac–Bi": 3.46}, "neighbours": {"La": "4 N at 2.56 Å, 4 La at 3.44 Å, 4 Bi at 3.79 Å and 4 Ac at 4.02 Å", "Ac": "1 N at 2.40 Å, 5 Bi (4 at 3.46 and 1 at 3.68 Å) and 4 La at 4.02 Å", "Bi": "5 Ac (4 at 3.46 and 1 at 3.68 Å) and 4 La at 3.79 Å", "N": "1 Ac at 2.40 Å and 4 La at 2.56 Å [NAcLa₄ square pyramid]"}, "lowest_mixture_of_other_formulas": [{"formula": "Ac2BiN", "space_group": "P4/nmm", "share_of_atoms": 0.5, "formation_energy_eV_per_atom": -1.405, "structure_is_by_analogy": true}, {"formula": "La2BiN", "space_group": "P4/nmm", "share_of_atoms": 0.5, "formation_energy_eV_per_atom": -1.521, "structure_is_from": "the Materials Project"}], "energy_above_that_mixture_meV_per_atom": -13}, "structure": {"origin_choice": 2, "cell": {"a": 4.87, "c": 9.785}, "sites": [["La", "2a", 0.75, 0.25, 0], ["Ac", "2c", 0.25, 0.25, 0.3271], ["Bi", "2c", 0.25, 0.25, 0.7036], ["N", "2c", 0.25, 0.25, 0.0813]], "relaxed_in": "r²SCAN+rVV10", "before_relaxation": {"source": "a calculated one from the Alexandria database", "space_group": "P4/nmm", "origin_choice": 2, "cell": {"a": 4.901, "c": 9.835}, "sites": [["La", "2a", 0.75, 0.25, 0], ["Ac", "2c", 0.25, 0.25, 0.325], ["Bi", "2c", 0.25, 0.25, 0.7033], ["N", "2c", 0.25, 0.25, 0.0801]]}}, "notes_on_the_results": {"notes": ["The values with spin–orbit coupling rest on a further run, with no atom moved. All the others leave it out. Its states at the Fermi level have no value with spin–orbit coupling, since the mesh of k-points doesn't resolve so few.", "With a gap as narrow as this crystal's, r²SCAN+rVV10 can put the wrong valley lowest, as it does in Ge.", "Through its 4 N, La shares edges with 4 La, and corners with 4 La (La–N–La 144°). That count leaves out Ac and Bi.", "No lower state came from starting with parallel spins.", "The band gap is direct, at Γ.", "With spin–orbit coupling it has no gap, as the valence and conduction bands touch."]}, "run_times": {"relaxation_and_ground_state": ["The learned potential PET-MAD, first guess at the structure, which DFT may not use (8 atoms): 10 s on 4 vCPUs (Intel Xeon).", "r²SCAN+rVV10 single point, 6 runs (8 atoms): from 20 s (75 k-points) to 78 s (150 k-points, spin-polarised, light settings) on 4 vCPUs (Intel Xeon), summing to 4.5 min.", "r²SCAN+rVV10 relaxation (8 atoms, 192 k-points, 7 steps): 47 s on 16 vCPUs (Intel Xeon).", "r²SCAN+rVV10 single point with band energies (8 atoms, 100 k-points, bands at 78 k-points): 14 s on 16 vCPUs (Intel Xeon).", "r²SCAN+rVV10 single point with band energies, 2 runs (8 atoms, 100 k-points): 33 s (bands at 13 k-points) and 33 s (bands at 3 k-points) on 4 vCPUs (Intel Xeon).", "r²SCAN+rVV10+SOC single point with band energies (8 atoms, 75 k-points, bands at 11 k-points): 53 s on 16 vCPUs (Intel Xeon).", "r²SCAN+rVV10+SOC single point with density of states (8 atoms, 72 k-points, 576-point k-mesh for the density of states): 1.9 min on 16 vCPUs (Intel Xeon).", "Together these used 84 vCPU-minutes."]}}